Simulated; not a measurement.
{"formula": "Ba3HfF10", "space_group": "Cmcm", "property": "point defect", "of": {"defect": "F vacancy", "site": ["F", "8f", 0, 0.3976, 0.0394]}, "method": {"name": "HSE06 supercell at one k-point, with the atoms held where r²SCAN left them after a search in PBEsol, and corrected for its size, with a higher spin's energy counted from its closed shell's by a second code", "program": "VASP 6.6.1, with our DFT code for the band gap and the permittivities, our DFT code for the energy of a higher spin against its closed shell, and pydefect 0.10.1 for the correction", "known_error": "Seven anion vacancies' levels were 0.5 eV from measured ones on average. None of those checks against measurement had a state whose energy was counted from its closed shell's by a second code, as one is here."}, "notes": ["VASP then ran HSE06 on three of the defect's structures and on the perfect cell, with the atoms held. Those are the states that were stable in r²SCAN or might become so, and the hybrid hasn't tested any other charge. The valence-band top is the perfect cell's highest level, moved by r²SCAN's step from its k-point to the true top, and the gap of 9.0 eV is HSE06's by our DFT code. These values leave out spin–orbit coupling, which hardly changes the ground state's gap.", "The remaining notes are on the crystal's structure and ground state.", "The gap of a halide in r²SCAN is typically 25 to 35% too narrow, by our tests."], "caution": "Some of these results are doubtful; see the notes after them.", "structure": {"cell": {"a": 10.964, "b": 13.302, "c": 6.084}, "sites": [["Ba", "4c", 0, 0.1117, 0.25], ["Ba", "8g", 0.2133, 0.3884, 0.25], ["Hf", "4c", 0, 0.68, 0.25], ["F", "8e", 0.1387, 0, 0], ["F", "8f", 0, 0.3976, 0.0394], ["F", "8g", 0.1621, 0.5961, 0.25], ["F", "16h", 0.1165, 0.2315, 0.5412]], "relaxed_in": "r²SCAN", "starting_structure": "a guess, made by putting other elements into another crystal's structure, and relaxing or resizing it with learned potentials"}, "values": {"host_band_gap_eV": 8.95, "stable_charges": [1, 0, -1], "transition_levels": [{"charges": "+1/0", "above_valence_band_eV": 7.68, "below_conduction_band_eV": 1.27}, {"charges": "0/-1", "above_valence_band_eV": 8.49, "below_conduction_band_eV": 0.46}]}, "ground_state": {"method": "r²SCAN", "program": "our DFT code", "energy_above_hull_meV_per_atom": 4, "magnetic_order": "none"}, "notes_on_the_results": {"notes": ["Charges from +1 to −1 were calculated, in a supercell of 56 atoms whose images lie 10.6 Å apart. There, at one mean-value k-point, away from Γ, VASP relaxed seven defect structures with PBEsol, and then, with r²SCAN, the best at each charge that the defect held. A relaxation stops, often at its first step in the second functional, once it is predicted to gain under 4 meV more in the first or 8 meV in the second, and that gain is counted. One that runs out of steps may have up to 50 meV left. The size correction (after Kumagai and Oba) uses a static permittivity of 8.1 to 13.9 by axis. Of three sites it is on the one that is lowest at a charge of +1, by 0.22 and 0.79 eV in PBEsol. Its other charges were started only there, and on another site its levels may differ. Of the four sites that F has, only three were calculated.", "As the Fermi level rises through the gap, the defect's charge goes from +1 to 0, then −1. (+1/0) lies 7.68 eV above the valence-band top and 1.27 eV below the conduction-band bottom. (0/−1) lies 8.49 eV above the valence-band top and 0.46 eV below the conduction-band bottom.", "At a charge of +1, its nearest Hf (at first 2.04 Å away) moves about 0.05 Å outwards. At a charge of 0, with one unpaired electron and 73% of the atoms' spin on one Hf, its nearest Hf (at first 2.04 Å away) moves about 0.05 Å inwards. At a charge of −1, with two unpaired electrons and 47% of the atoms' spin on one Hf, its nearest Hf (at first 2.04 Å away) moves about 0.05 Å outwards.", "Where a closed shell's last filled and first empty orbitals lay close in energy and were at least partly localised, our DFT code relaxed it in r²SCAN both without spin and as a triplet. For the charge of −1, where they lay 0.81 eV apart, the triplet was then relaxed in VASP too, and there it lies 0.06 eV lower than the closed shell, and so takes its place. So the spin at −1 is unsure in r²SCAN. Our DFT code then ran HSE06 on both spins, each held at its own structure in r²SCAN. The higher spin's energy is VASP's for the closed shell plus our DFT code's difference, and its atoms' spins are our DFT code's, by Hirshfeld's partition. In HSE06 the triplet at −1 is 0.02 eV lower than the closed shell, and takes its place. That is too near for HSE06 to settle the spin. No state with opposed spins and no net moment was sought.", "Each charge's spin was chosen at a k-point that splits degenerate levels, and in PBEsol unless another came close there or a triplet was run as above, so a higher one may be the true one.", "In the study in r²SCAN, the last electron at a charge of −1 is bound hardly more deeply, if at all, than one that traps itself in the perfect crystal, which gains 1.39 eV with its self-interaction avoided. So it may belong or pass to the host, and that charge may not be stable. HSE06 often makes so wide a gap too narrow, by a few tenths of an eV or, in the widest, by over 2 eV, so levels may lie further from one edge or both than is given, and one just inside the true gap may be missed."]}, "run_times": {"this_property": ["Our DFT code, r²SCAN single point (28 atoms, 24 k-points): 13 s on 4 vCPUs (AMD EPYC).", "Our DFT code, HSE06 single point with band energies (28 atoms, 3×3×3 k-mesh, bands at 1 k-point): 2.8 min on 16 vCPUs (AMD EPYC).", "Our DFT code, r²SCAN single point with band energies (28 atoms, 54 k-points, bands at 4 k-points): 26 s on 4 vCPUs (AMD EPYC).", "Our DFT code, r²SCAN DFPT Γ-point phonons, permittivity and Born charges with their ground state (28 atoms, 24 k-points, further k-points of its own for the field's response): 64 s on 16 vCPUs (AMD EPYC).", "pydefect, finite-size charge corrections, 11 runs: 2 to 3 s each on 4 vCPUs, summing to 27 s.", "Our DFT code, r²SCAN relaxation of a supercell's atoms, to compare its spins, 2 runs (55 atoms, 1 k-point): 1.8 min (4 steps) and 5.5 min (spin-polarised, 6 steps) on 4 vCPUs (Intel Xeon).", "Our DFT code, HSE06 single point of a supercell, to compare its spins, 2 runs (55 atoms, 1 k-point): 3.9 min and 7.0 min (spin-polarised) on 4 vCPUs (Intel Xeon).", "Its runs, timed or not, include those on the perfect crystal, and the semilocal search for the defect's structures."]}}